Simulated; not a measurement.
{"formula": "Sr2NiSn8", "space_group": "P4/mmm", "property": "orbital make-up of the electronic states", "method": {"name": "r²SCAN, with Löwdin's projections of the states", "program": "our DFT code", "known_error": "In our tests on 61 crystals, our DFT code and VASP agreed within 0.05 eV on a centre and 1 point on a share nine times in ten, but another choice of orbitals often changes a share by 10 to 60% of itself, and typically moves a centre by 0.1 eV, or by 0.3 for an early metal's d and 0.7 for a metal's p."}, "notes": ["Our DFT code projects the states on free atoms' orbitals, made orthogonal by Löwdin's method, and our own script averages over energy, so counts and shares are approximate.", "A shell's centre is the mean energy of the middle 80% of its filled states, over all its element's atoms, and its marks are the means around their 10% and 90% points. Its count includes its share of the bonds, so a formally empty shell has one too.", "Energies are from the Fermi level, and states are counted down to −12 eV, or −17 for Sn 5s and Sn 5p. A shell may have gaps between its marks, so its centre is a mean and needn't be a level. Weight in a distant band can pull a mark far out, and the centre too.", "Densities of states are of both spins, and are converged to about 5%, except beside narrow peaks and in dips. Those at the Fermi level are averaged over about 0.1 eV, so beside a steep edge they take in its tail.", "The rest of the states lies in shells that aren't named, such as most elements' outer s, or in no orbital, as between the atoms. Most metals' empty p shells aren't projected on, so their neighbours' counts and shares take in part of that weight.", "The empty d shell of Sr is projected on for the shares, and not for the counts.", "The d shell of Sr is wide enough to take in part of the neighbours' states, so its weight at the Fermi level can be too high.", "These states are calculated without spin–orbit coupling, which would split Sn 5p.", "The remaining notes are on the crystal's structure and ground state.", "r²SCAN puts grey tin, the reference for Sn, about 0.1 eV per atom too far below white tin, the metal (against the real difference in Mehl et al., arXiv:2010.07168). So a metal's formation energy can be about 0.1 eV too high for each Sn atom, as our fit to measured intermetallics also finds, with a wide scatter. That changes its energy above the hull only where elemental Sn is a competing phase."], "values": {"filled_shells": {"Ni 3d": {"electrons_per_atom": 8.9, "centre_eV": -2.05, "lower_mark_eV": -3.1, "upper_mark_eV": -1.0}, "Sn 5s": {"electrons_per_atom": 1.6, "centre_eV": -7.05, "lower_mark_eV": -9.7, "upper_mark_eV": -2.4}, "Sn 5p": {"electrons_per_atom": 2.7, "centre_eV": -2.94, "lower_mark_eV": -7.5, "upper_mark_eV": -0.7}}, "states_at_the_fermi_level_per_eV_per_atom": 0.39, "mean_states_per_eV_per_atom_in_ranges_from_the_fermi_level": {"−1.5 to 0 eV": 0.5, "−0.3 to 0 eV": 0.38, "0 to 0.3 eV": 0.45, "0 to 1.5 eV": 0.49}, "shares_at_the_fermi_level_percent": {"Sn 5p": 59, "Sn 5s": 13, "Ni 3d": 12, "Sr 4d": 12, "the rest": 5}, "states_at_the_fermi_level_per_eV_per_atom_of_its_element": {"Sr 4d": 0.25, "Ni 3d": 0.51, "Sn 5s": 0.071, "Sn 5p": 0.32}}, "structure": {"cell": {"a": 4.752, "c": 12.717}, "sites": [["Sr", "2g", 0, 0, 0.3057], ["Ni", "1a", 0, 0, 0], ["Sn", "2e", 0, 0.5, 0.5], ["Sn", "2h", 0.5, 0.5, 0.31], ["Sn", "4i", 0, 0.5, 0.1157]], "relaxed_in": "r²SCAN", "starting_structure": "a calculated one from the Alexandria database"}, "ground_state": {"method": "r²SCAN", "program": "our DFT code", "energy_above_hull_meV_per_atom": 115, "magnetic_order": "none"}, "notes_on_the_results": {"notes": ["Within 1.5 eV of the Fermi level the density of states, per eV and atom and averaged over about 0.1 eV, is highest (0.67) at −1.00 eV. Within 1.5 eV of the Fermi level it is lowest (0.33) at +0.05 eV."]}, "run_times": {"this_property": ["Our DFT code, r²SCAN single point with density of states, 2 runs (11 atoms, 192 k-points, 1,176-point k-mesh for the density of states): 16 to 51 s each on 16 vCPUs.", "Of these, the runs added for the analysis of the shells (methods run: r²SCAN) used 4.3 vCPU-minutes.", "Of these, the runs added for the analysis of the Fermi level (methods run: r²SCAN) used 14 vCPU-minutes.", "A calculation may also rest on runs that weren't added for it."]}}